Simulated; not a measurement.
{"formula": "Rb3InSi5O12(OH)2", "space_group": "Cc", "property": "orbital make-up of the electronic states", "method": {"name": "r²SCAN, with Löwdin's projections of the states", "program": "our DFT code", "known_error": "In our tests on 61 crystals, our DFT code and VASP agreed within 0.05 eV on a centre and 1 point on a share nine times in ten, but another choice of orbitals often changes a share by 10 to 60% of itself, and typically moves a centre by 0.1 eV, or by 0.3 for an early metal's d and 0.7 for a metal's p."}, "notes": ["Our DFT code projects the states on free atoms' orbitals, made orthogonal by Löwdin's method, and our own script averages over energy, so counts and shares are approximate.", "A shell's centre is the mean energy of the middle 80% of its filled states, over all its element's atoms, and its marks are the means around their 10% and 90% points. Its count includes its share of the bonds, so a formally empty shell has one too.", "What a shell has below the lowest energy that is counted, as in the 2s bands of N, O and F, is left out, so its count can be short.", "Energies are from the valence-band top, and states are counted down to −12 eV, or −17 for Rb 4p and In 5s. A shell may have gaps between its marks, so its centre is a mean and needn't be a level. Weight in a distant band can pull a mark far out, and the centre too.", "The shares of the highest filled and the lowest empty state are means over any states that are degenerate with them. Those within 0.3 eV can differ, since a flatter band nearby can outweigh that state.", "These states are calculated without spin–orbit coupling, which would split In 5p and Rb 4p.", "The remaining notes are on the crystal's structure and ground state.", "The gap in r²SCAN is typically 20 to 30% too narrow, by our tests."], "caution": "Some of these results are doubtful; see the notes after them.", "values": {"filled_shells": {"Rb 4p": {"electrons_per_atom": 6.0, "centre_eV": -8.39, "lower_mark_eV": -8.7, "upper_mark_eV": -8.1}, "In 5s": {"electrons_per_atom": 0.5, "centre_eV": -4.99, "lower_mark_eV": -6.2, "upper_mark_eV": -2.5}, "In 5p": {"electrons_per_atom": 0.8, "centre_eV": -3.26, "lower_mark_eV": -5.7, "upper_mark_eV": -1.2}, "H 1s": {"electrons_per_atom": 0.3, "centre_eV": -5.37, "lower_mark_eV": -7.4, "upper_mark_eV": -3.3}, "Si 3p": {"electrons_per_atom": 0.9, "centre_eV": -4.55, "lower_mark_eV": -7.4, "upper_mark_eV": -1.5}, "O 2p": {"electrons_per_atom": 5.2, "centre_eV": -2.53, "lower_mark_eV": -6.5, "upper_mark_eV": -0.4}}, "shares_within_0.3_eV_of_the_valence_band_top_percent": {"O 2p": 96, "Si 3p": 1, "the rest": 3}, "shares_within_0.3_eV_of_the_conduction_band_bottom_percent": {"In 5s": 8, "O 2p": 4, "H 1s": 2, "Si 3p": 1, "the rest": 84}, "shares_of_the_highest_filled_state_percent": {"O 2p": 96, "Si 3p": 1, "the rest": 3}, "shares_of_the_lowest_empty_state_percent": {"In 5s": 8, "O 2p": 2, "H 1s": 2, "the rest": 88}}, "structure": {"cell": {"a": 9.098, "b": 11.565, "c": 13.94, "beta": 102.86}, "sites": [["Rb", "4a", 0, 0.0039, 0], ["Rb", "4a", 0.0229, 0.2289, 0.266], ["Rb", "4a", 0.0569, 0.2212, 0.7362], ["In", "4a", 0.2491, 0.2478, 0.5277], ["H", "4a", 0.156, 0.4316, 0.4197], ["H", "4a", 0.2933, 0.421, 0.3281], ["Si", "4a", 0.1058, 0.327, 0.0088], ["Si", "4a", 0.2181, 0.4979, 0.1749], ["Si", "4a", 0.3487, 0.0463, 0.3727], ["Si", "4a", 0.362, 0.1759, 0.9818], ["Si", "4a", 0.3679, 0.0025, 0.1633], ["O", "4a", 0.0062, 0.2439, 0.5073], ["O", "4a", 0.0216, 0.4171, 0.9239], ["O", "4a", 0.0498, 0.4828, 0.1981], ["O", "4a", 0.2066, 0.2503, 0.9492], ["O", "4a", 0.2281, 0.4006, 0.0901], ["O", "4a", 0.2268, 0.1107, 0.4183], ["O", "4a", 0.2301, 0.3741, 0.4131], ["O", "4a", 0.2557, 0.3757, 0.6431], ["O", "4a", 0.2713, 0.1124, 0.6389], ["O", "4a", 0.3198, 0.0728, 0.2544], ["O", "4a", 0.3393, 0.4578, 0.2748], ["O", "4a", 0.3394, 0.0949, 0.0731], ["O", "4a", 0.3507, 0.0949, 0.8837], ["O", "4a", 0.4924, 0.2495, 0.5533]], "relaxed_in": "r²SCAN", "starting_structure": "a measured one from the Crystallography Open Database"}, "ground_state": {"method": "r²SCAN", "program": "our DFT code", "energy_above_hull_meV_per_atom": 0, "magnetic_order": "none"}, "notes_on_the_results": {"notes": ["The highest energy at which Rb 4p holds most of the states is −8.04 eV, with no empty range between that and the next filled states.", "The rest of the states lies in shells that aren't named, such as most elements' outer s, or in no orbital, as between the atoms. At the conduction-band bottom it is so large that the named shells are a poor description. Most metals' empty p shells aren't projected on, so their neighbours' counts and shares take in part of that weight."]}, "run_times": {"this_property": ["Our DFT code, r²SCAN single point with density of states (50 atoms, 48 k-points, 256-point k-mesh for the density of states): 3.6 min on 16 vCPUs (AMD EPYC)."]}}